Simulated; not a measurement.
{"formula": "Ba2Pt6GaSb", "space_group": "C2/m", "property": "orbital make-up of the electronic states", "method": {"name": "r²SCAN, with Löwdin's projections of the states", "program": "our DFT code", "known_error": "In our tests on 61 crystals, our DFT code and VASP agreed within 0.05 eV on a centre and 1 point on a share nine times in ten, but another choice of orbitals often changes a share by 10 to 60% of itself, and typically moves a centre by 0.1 eV, or by 0.3 for an early metal's d and 0.7 for a metal's p."}, "notes": ["Our DFT code projects the states on free atoms' orbitals, made orthogonal by Löwdin's method, and our own script averages over energy, so counts and shares are approximate.", "A shell's centre is the mean energy of the middle 80% of its filled states, over all its element's atoms, and its marks are the means around their 10% and 90% points. Its count includes its share of the bonds, so a formally empty shell has one too.", "Energies are from the Fermi level, and states are counted down to −12 eV, or −17 for Ba 5p, Ga 4s, Ga 4p, Sb 5s and Sb 5p. A shell may have gaps between its marks, so its centre is a mean and needn't be a level. Weight in a distant band can pull a mark far out, and the centre too.", "Densities of states are of both spins, and are converged to about 5%, except beside narrow peaks and in dips. Those at the Fermi level are averaged over about 0.1 eV, so beside a steep edge they take in its tail.", "The rest of the states lies in shells that aren't named, such as most elements' outer s, or in no orbital, as between the atoms. Most metals' empty p shells aren't projected on, so their neighbours' counts and shares take in part of that weight.", "The empty d shell of Ba is projected on for the shares, and not for the counts.", "The d shell of Ba is wide enough to take in part of the neighbours' states, so its weight at the Fermi level can be too high.", "These states are calculated without spin–orbit coupling, which would split Ba 5p, Pt 5d and Sb 5p."], "structure": {"cell": {"a": 12.662, "b": 5.662, "c": 8.608, "beta": 131.72}, "sites": [["Ba", "4i", 0.2565, 0, 0.6997], ["Pt", "4i", 0.2452, 0, 0.1183], ["Pt", "8j", 0.0332, 0.2432, 0.7848], ["Ga", "2a", 0, 0, 0], ["Sb", "2d", 0, 0.5, 0.5]], "relaxed_in": "r²SCAN", "starting_structure": "a calculated one from the Alexandria database"}, "values": {"filled_shells": {"Ba 5p": {"electrons_per_atom": 6.0, "centre_eV": -13.34, "lower_mark_eV": -13.5, "upper_mark_eV": -12.8}, "Pt 5d": {"electrons_per_atom": 9.2, "centre_eV": -3.04, "lower_mark_eV": -5.1, "upper_mark_eV": -1.4}, "Ga 4s": {"electrons_per_atom": 1.3, "centre_eV": -7.17, "lower_mark_eV": -8.6, "upper_mark_eV": -2.8}, "Ga 4p": {"electrons_per_atom": 2.4, "centre_eV": -3.41, "lower_mark_eV": -6.9, "upper_mark_eV": -0.9}, "Sb 5s": {"electrons_per_atom": 1.6, "centre_eV": -10.59, "lower_mark_eV": -11.5, "upper_mark_eV": -4.7}, "Sb 5p": {"electrons_per_atom": 3.5, "centre_eV": -4.29, "lower_mark_eV": -7.2, "upper_mark_eV": -1.1}}, "states_at_the_fermi_level_per_eV_per_atom": 0.31, "mean_states_per_eV_per_atom_in_ranges_from_the_fermi_level": {"−1.5 to 0 eV": 0.6, "−0.3 to 0 eV": 0.25, "0 to 0.3 eV": 0.38, "0 to 1.5 eV": 0.4}, "shares_at_the_fermi_level_percent": {"Pt 5d": 46, "Sb 5p": 13, "Ba 5d": 10, "Ga 4p": 8, "Sb 5s": 1, "Ga 4s": 1, "the rest": 21}, "states_at_the_fermi_level_per_eV_per_atom_of_its_element": {"Ba 5d": 0.15, "Pt 5d": 0.24, "Ga 4s": 0.019, "Ga 4p": 0.26, "Sb 5s": 0.04, "Sb 5p": 0.4}}, "ground_state": {"method": "r²SCAN", "program": "our DFT code", "energy_above_hull_meV_per_atom": 51, "magnetic_order": "none"}, "notes_on_the_results": {"notes": ["Within 1.5 eV of the Fermi level the density of states, per eV and atom and averaged over about 0.1 eV, is highest (1.53) at the lower end of that range. Within 1.5 eV of the Fermi level it is lowest (0.23) at −0.20 eV."]}, "run_times": {"this_property": ["Our DFT code, r²SCAN single point with density of states, 2 runs (10 atoms, 8×8×8 k-mesh, 14×14×14 k-mesh for the density of states): 63 to 69 s each on 16 vCPUs (AMD EPYC).", "Of these, the runs added for the analysis of the shells (methods run: r²SCAN) used 17 vCPU-minutes.", "Of these, the runs added for the analysis of the Fermi level (methods run: r²SCAN) used 18 vCPU-minutes.", "A calculation may also rest on runs that weren't added for it."]}}